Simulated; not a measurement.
{"formula": "Cu2In", "space_group": "P6_3/mmc", "property": "core-level shift in X-ray photoemission", "of": {"line": "In 3d", "reference": "indium, in space group 139"}, "method": {"name": "r²SCAN without spin–orbit coupling, with a core electron lifted to the Fermi level on one atom in a supercell of 48 atoms, and the valence electrons relaxed (ΔSCF). Our own script subtracts the reference crystal's result", "program": "VASP 6.6.1", "known_error": "In our tests on 43 lines of metals it missed the measured shifts by 0.3 eV on average, and Pd's and Pt's in intermetallics were about 0.6 too high."}, "notes": ["A positive shift is a higher binding energy than the reference's. The initial-state part is from the level's depth in the ground state, and the screening part is positive where the hole is screened less well than in the reference. Satellites, vibrations and surfaces are left out.", "The level's depth is from the crystal's own cell, and the screening part from two runs of the supercell with the same settings, with the hole and without. There the hole's atom is a species of its own, and the others may have softer PAW files.", "The reference was calculated at its measured structure.", "The remaining notes are on the crystal's structure and ground state.", "A real form can lie above another if it is made at high pressure or temperature. DFT can also misrank two forms, as r²SCAN puts rutile above anatase, and hcp Co above bcc."], "caution": "The crystal's structure or ground state is in some doubt; see the notes after the results.", "structure": {"cell": {"a": 4.405, "c": 5.31}, "sites": [["Cu", "2a", 0, 0, 0], ["Cu", "2c", "1/3", "2/3", 0.25], ["In", "2d", "1/3", "2/3", 0.75]], "relaxed_in": "r²SCAN", "starting_structure": "a calculated one from the Materials Project"}, "values": {"binding_energy_from_the_fermi_level_eV": 444.09, "binding_energy_shift_eV": 0.19, "initial_state_part_eV": 0.13, "screening_part_eV": 0.06, "counted_from": "the Fermi level", "reference_counted_from": "the Fermi level"}, "ground_state": {"method": "r²SCAN", "program": "our DFT code", "energy_above_hull_meV_per_atom": 104, "magnetic_order": "none"}, "notes_on_the_results": {"notes": ["The remaining notes are on the crystal's structure and ground state.", "Another structure of this formula, one from Alexandria in space group Fd-3m, lies 102 meV per atom below the crystal."]}, "run_times": {"this_property": ["VASP, r²SCAN ground state with its core levels, 2 runs: 42 s (1 atom, 20×20×20 k-mesh) and 44 s (6 atoms, 1,210 k-points) on 16 vCPUs.", "VASP, r²SCAN ΔSCF core-level binding energy from a ground state and a core-hole run, 2 runs: 4.8 min (27 atoms, 75 k-points) and 9.7 min (48 atoms, 48 k-points) on 16 vCPUs (AMD EPYC).", "Together these used 4.3 vCPU-hours.", "Its runs, timed or not, include those on its reference."]}}